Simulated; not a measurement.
{"series": "H replaced by F (1 for each (1×1) cell), on H-ended (111) faces of the class: group IV", "what_changes": "the material, and with it the slab's cell and thickness", "about": "These values are gathered from the members' own records, and the series may have further members that aren't given here. A pair of members is compared in the methods that have both. The methods disagree on it if two put it in opposite orders, each by more than any stated margin, and it's otherwise too close to tell if one is within that margin. Signs are counted likewise. A percentage is null where the mean size is within the margin. Agreement between methods doesn't show that they're right.", "quantities": [{"quantity": "the mean energy of H(surface) + HF(g) → F(surface) + H₂(g), in eV", "methods_and_checks": ["r²SCAN+rVV10, on the lowest structures that a search on learned potentials and DFT's relaxations found. A mean or a change counts from the starting surface. RPBE, rev-vdW-DF2 and HSE06 are single points on the r²SCAN+rVV10 structures and lattice, and of those only rev-vdW-DF2 has dispersion. The cell keeps the untreated lattice, so a modified layer can be strained. Energies have no zero-point, thermal or spin–orbit terms, and none is a barrier. Against measurements, r²SCAN+rVV10 overbound atoms on metals by a mean 12% of their bonds (28% for halogens), where RPBE erred by 5%, and its shifts of levels were off by 38%. Both missed our marks. No binding energy was checked on a semiconductor."], "members": [{"member": "Ge(111), with one H on each top Ge atom, at 7.2 per nm²", "note": "The added atoms lie on the surface, and break none of its back bonds.", "r²SCAN+rVV10": -0.28, "RPBE": -0.19, "rev-vdW-DF2": -0.28, "HSE06": -0.08}, {"member": "Si(111), with one H on each top Si atom, at 7.8 per nm²", "note": "The added atoms lie on the surface, and break none of its back bonds.", "r²SCAN+rVV10": -0.98, "RPBE": -0.79, "rev-vdW-DF2": -0.93, "HSE06": -0.77}, {"member": "diamond(111), with one H on each top C atom, at 18.3 per nm²", "note": "The added atoms lie on the surface, and break none of its back bonds.", "r²SCAN+rVV10": 1.1, "RPBE": 1.41, "rev-vdW-DF2": 1.13, "HSE06": 1.37}], "agreement": {"margin": 0.03, "all methods": {"on_each_member's_sign": {"agree": 3, "disagree": 0}, "on_each_pair's_order": {"agree": 3, "disagree": 0}}, "RPBE against r²SCAN+rVV10": {"on_each_member's_sign": {"agree": 3, "disagree": 0}, "on_each_pair's_order": {"agree": 3, "disagree": 0}, "mean_difference": 0.197, "mean_absolute_difference_as_percent_of_the_mean_size": 25.0, "mean_absolute_difference_in_changes_between_members_as_percent_of_their_mean_size": 10.6}, "rev-vdW-DF2 against r²SCAN+rVV10": {"on_each_member's_sign": {"agree": 3, "disagree": 0}, "on_each_pair's_order": {"agree": 3, "disagree": 0}, "mean_difference": 0.0267, "mean_absolute_difference_as_percent_of_the_mean_size": 3.4, "mean_absolute_difference_in_changes_between_members_as_percent_of_their_mean_size": 2.4}, "HSE06 against r²SCAN+rVV10": {"on_each_member's_sign": {"agree": 3, "disagree": 0}, "on_each_pair's_order": {"agree": 3, "disagree": 0}, "mean_difference": 0.227, "mean_absolute_difference_as_percent_of_the_mean_size": 28.8, "mean_absolute_difference_in_changes_between_members_as_percent_of_their_mean_size": 3.4}}}, {"quantity": "the rise of the vacuum level over the slab's inside, in eV", "methods_and_checks": ["r²SCAN+rVV10, on the lowest structures that a search on learned potentials and DFT's relaxations found. A mean or a change counts from the starting surface. RPBE, rev-vdW-DF2 and HSE06 are single points on the r²SCAN+rVV10 structures and lattice, and of those only rev-vdW-DF2 has dispersion. The cell keeps the untreated lattice, so a modified layer can be strained. Energies have no zero-point, thermal or spin–orbit terms, and none is a barrier. Against measurements, r²SCAN+rVV10 overbound atoms on metals by a mean 12% of their bonds (28% for halogens), where RPBE erred by 5%, and its shifts of levels were off by 38%. Both missed our marks. No binding energy was checked on a semiconductor."], "members": [{"member": "Ge(111), with one H on each top Ge atom, at 7.2 per nm²", "r²SCAN+rVV10": 2.83, "RPBE": 2.65, "rev-vdW-DF2": 2.72, "HSE06": 2.97}, {"member": "Si(111), with one H on each top Si atom, at 7.8 per nm²", "r²SCAN+rVV10": 1.9, "RPBE": 1.79, "rev-vdW-DF2": 1.85, "HSE06": 2.04}, {"member": "diamond(111), with one H on each top C atom, at 18.3 per nm²", "r²SCAN+rVV10": 4.69, "RPBE": 4.47, "rev-vdW-DF2": 4.51, "HSE06": 4.97}], "agreement": {"margin": 0.03, "all methods": {"on_each_member's_sign": {"agree": 3, "disagree": 0}, "on_each_pair's_order": {"agree": 3, "disagree": 0}}, "RPBE against r²SCAN+rVV10": {"on_each_member's_sign": {"agree": 3, "disagree": 0}, "on_each_pair's_order": {"agree": 3, "disagree": 0}, "mean_difference": -0.17, "mean_absolute_difference_as_percent_of_the_mean_size": 5.4, "mean_absolute_difference_in_changes_between_members_as_percent_of_their_mean_size": 3.9}, "rev-vdW-DF2 against r²SCAN+rVV10": {"on_each_member's_sign": {"agree": 3, "disagree": 0}, "on_each_pair's_order": {"agree": 3, "disagree": 0}, "mean_difference": -0.113, "mean_absolute_difference_as_percent_of_the_mean_size": 3.6, "mean_absolute_difference_in_changes_between_members_as_percent_of_their_mean_size": 4.7}, "HSE06 against r²SCAN+rVV10": {"on_each_member's_sign": {"agree": 3, "disagree": 0}, "on_each_pair's_order": {"agree": 3, "disagree": 0}, "mean_difference": 0.187, "mean_absolute_difference_as_percent_of_the_mean_size": 5.9, "mean_absolute_difference_in_changes_between_members_as_percent_of_their_mean_size": 5.0}}}]}